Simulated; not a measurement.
{"material": "amorphous Sb₄₈Te₅₂", "family": "infrared chalcogenide glasses", "design": {"base": "Sb", "second": "Te", "second_percent": 52, "third": null, "third_percent": 0, "fourth": null, "fourth_percent": 0}, "nominal_atomic_percent": {"Sb": 48.0, "Te": 52.0}, "method": "One cell of this glass, which learned potentials quenched from the melt and DFT then relaxed. One cell's values scatter about the glass's. The melts were cooled under a load, which was chosen to bring six trial glasses near their measured densities. So fast a quench leaves more disorder than a real glass has, and the composition may really crystallise or unmix. VASP then calculated the cells in r²SCAN+rVV10 at one k-point, without spin. A cell counts as relaxed if no force is over 0.15 eV/Å. A learned potential proposes how the ions follow a strain or a field, and directions in which it slides are pinned. That can leave one cell's modulus a fifth too high. The moduli are Voigt's averages, an upper bound. Neighbours are counted within 0.4 Å of the sum of their covalent radii but not across four-membered rings, and their means are over the atoms. The mean bond length averages each kind of bond's median. The formation energy is from the elements' crystals and molecules, whose runs had their own cutoff and k-meshes, with no correction. The electrons' responses are plain r²SCAN's. The spectrum is of independent electrons on a finer mesh, with the empty bands raised by HSE06's shift. Tauc's line is fitted where α is 100,000 to 400,000 per cm. The index is at 1550 nm, from that spectrum alone. The index leaves out the defects' absorption, below the Tauc gap or under 0.25 eV in r²SCAN. A nearly gapless cell's index can be a fifth from the others'.", "check_against_measurements": {"summary": "Against measurements on chalcogenide films and glasses, this method's mean error, and its root-mean-square error in a change, were: density 3% low and 4% (32 cases, and 1 with no value); Young's modulus 14% low and 20% (32 cases); index 7% high and 11% (18 cases); dielectric constant κ 4% high and 24% (8 cases, and 2 with no value); Tauc gap 22% low and 29% (27 cases). Over amorphous materials of all sorts, they were 1% high and 2% for 50 bond lengths, and 1% high and 13% for 53 coordination numbers. Between like materials the Tauc gap did no better than predicting no change. There were too few cases to judge dielectric constant κ. No formation energy or thermal conductivity was compared.", "properties": {"density": {"bar": "met", "least_change_taken_as_resolved": "10%"}, "Young's modulus": {"bar": "missed, with an error in a change of 20%, against a bar of 13% and 44% for predicting no change", "least_change_taken_as_resolved": "22%"}, "refractive index": {"bar": "missed, with an error in a change of 11%, against a bar of 3.5% and 22% for predicting no change", "least_change_taken_as_resolved": "13%"}, "mean bond length": {"bar": "missed, with an error in a change of 2.7% among films, against a bar of 2% and 22% for predicting no change", "least_change_taken_as_resolved": "4%"}, "mean coordination number": {"bar": "missed, with an error in a change of 13% (15% among films), against a bar of 10% and 69% for predicting no change", "least_change_taken_as_resolved": "17%"}}, "failed": {"Tauc gap, between like materials": "an error in a change of 29%, against a bar of 9% and 24% for predicting no change"}}, "atoms_in_the_cell": {"Sb": 48, "Te": 52}, "density_g_per_cm3": 5.894, "youngs_modulus_gpa": 20.891, "mean_coordination": 2.82, "mean_bond_length_angstrom": 2.908, "formation_energy_ev_per_atom": 0.027, "refractive_index": 5.803, "tauc_gap_ev": 0.466, "bulk_modulus_gpa": 18.069, "shear_modulus_gpa": 7.99, "hse06_gap_between_levels_at_gamma_ev": 0.697, "failures": ["It gave no response to a field. The electrons didn't reach self-consistency."], "structure_from_the_learned_potential": {"cubic_cell_side_angstrom": 14.944, "positions_angstrom": {"Sb": [[12.581, 12.198, 6.003], [8.724, 12.462, 12.365], [7.886, 8.601, 2.524], [10.099, 9.312, 10.116], [11.164, 14.646, 7.045], [9.371, 7.494, 12.212], [14.816, 6.367, 5.289], [5.285, 1.688, 2.603], [6.382, 5.385, 10.072], [1.034, 10.254, 6.657], [12.596, 11.914, 0.65], [3.508, 4.369, 2.862], [8.133, 11.046, 4.057], [9.399, 0.552, 3.506], [12.367, 13.122, 10.701], [10.216, 2.553, 14.244], [4.223, 8.692, 3.996], [10.987, 7.402, 14.762], [9.805, 6.973, 4.243], [8.845, 1.175, 10.295], [5.034, 13.307, 8.39], [13.536, 8.654, 13.036], [10.316, 4.426, 2.888], [3.167, 0.206, 9.6], [11.261, 7.874, 6.642], [0.87, 9.969, 11.689], [11.091, 0.767, 12.134], [6.667, 14.169, 14.767], [14.337, 2.77, 6.608], [4.997, 9.222, 10.471], [8.808, 4.038, 6.783], [13.664, 0.169, 3.378], [0.366, 4.499, 1.022], [2.5, 1.377, 7.074], [2.433, 10.051, 14.131], [0.815, 13.176, 9.172], [7.329, 8.495, 7.166], [2.332, 7.291, 10.67], [4.745, 4.957, 14.063], [0.222, 6.231, 13.634], [13.19, 2.484, 10.944], [0.098, 5.405, 10.843], [12.068, 8.378, 2.445], [13.593, 0.116, 14.055], [2.881, 7.246, 13.518], [10.527, 5.139, 11.02], [4.869, 2.409, 5.863], [3.985, 12.608, 2.563]], "Te": [[13.753, 0.374, 8.969], [9.676, 13.961, 14.613], [12.569, 1.91, 1.012], [1.506, 7.62, 7.391], [1.425, 3.892, 8.19], [4.453, 11.568, 12.714], [13.614, 9.017, 5.149], [1.947, 10.327, 3.928], [9.901, 13.231, 9.232], [4.63, 1.724, 11.471], [5.766, 10.602, 5.614], [11.527, 12.854, 3.155], [2.706, 0.359, 2.245], [5.14, 9.858, 1.598], [13.049, 5.775, 2.73], [7.084, 6.412, 5.078], [3.615, 13.702, 14.845], [12.811, 5.182, 6.977], [1.77, 6.657, 2.255], [7.453, 10.549, 9.68], [12.095, 4.591, 13.424], [6.513, 7.308, 12.3], [4.029, 13.925, 5.863], [4.962, 7.301, 8.276], [0.418, 1.782, 12.606], [9.114, 6.507, 8.566], [10.681, 2.594, 8.47], [7.885, 2.974, 3.902], [12.905, 7.299, 10.42], [8.587, 14.301, 5.918], [6.593, 2.833, 8.119], [13.493, 11.188, 8.758], [8.166, 3.569, 11.971], [6.588, 13.92, 2.846], [3.691, 4.521, 10.851], [5.69, 5.702, 1.72], [8.901, 5.684, 0.698], [14.304, 9.606, 1.058], [0.122, 13.303, 0.836], [9.823, 10.364, 6.323], [2.735, 3.193, 14.868], [11.702, 1.803, 4.746], [7.08, 10.724, 13.972], [6.59, 14.314, 11.713], [3.235, 11.071, 8.8], [0.044, 13.65, 5.541], [0.581, 12.88, 11.962], [6.475, 2.043, 0.052], [0.527, 2.761, 3.97], [9.569, 9.963, 0.62], [4.034, 5.115, 5.59], [11.373, 10.806, 12.358]]}}, "structure_relaxed_by_dft": {"cubic_cell_side_angstrom": 15.206, "positions_angstrom": {"Sb": [[12.781, 12.404, 6.145], [8.552, 12.474, 12.167], [7.952, 9.069, 2.614], [10.305, 9.441, 10.287], [11.421, 14.893, 7.223], [9.355, 7.807, 12.487], [15.195, 6.371, 5.295], [5.554, 1.696, 2.695], [6.376, 5.504, 10.17], [1.014, 10.201, 6.659], [12.882, 12.112, 0.874], [3.768, 4.126, 2.753], [8.398, 11.462, 4.287], [9.58, 0.562, 3.643], [12.555, 13.477, 10.946], [10.14, 2.747, 14.477], [4.354, 8.871, 4.249], [11.089, 7.901, 15.16], [10.012, 7.157, 4.473], [8.975, 1.347, 10.473], [5.113, 13.371, 8.48], [13.748, 8.911, 13.217], [10.753, 4.669, 3.12], [3.232, 0.142, 9.597], [11.475, 7.742, 6.933], [0.829, 10.251, 11.893], [11.05, 0.844, 12.469], [6.72, 14.537, 14.708], [14.659, 2.66, 6.708], [4.854, 9.362, 10.429], [8.959, 4.064, 6.924], [13.939, 0.213, 3.495], [0.574, 4.736, 0.96], [2.678, 1.293, 7.04], [2.35, 10.199, 14.38], [0.684, 13.576, 9.354], [7.644, 8.663, 7.3], [2.482, 7.546, 10.906], [4.9, 5.149, 14.269], [0.189, 6.406, 13.78], [13.447, 3.01, 11.677], [15.205, 5.523, 10.99], [12.256, 8.644, 2.506], [13.441, 0.061, 14.49], [2.848, 7.406, 13.76], [10.574, 5.422, 11.328], [5.12, 2.318, 5.905], [4.388, 12.86, 2.594]], "Te": [[13.943, 0.471, 9.493], [9.714, 14.201, 14.304], [12.302, 1.795, 1.211], [1.935, 7.61, 7.105], [1.523, 3.67, 8.311], [4.4, 11.586, 12.928], [13.915, 8.913, 5.352], [2.188, 10.638, 4.072], [10.042, 13.664, 9.563], [4.405, 1.799, 11.495], [6.04, 10.754, 5.797], [11.703, 12.991, 3.309], [2.971, 0.251, 2.208], [5.295, 9.893, 1.735], [13.303, 6.02, 2.656], [7.365, 6.425, 5.232], [3.687, 13.781, 15.104], [13.285, 5.146, 7.127], [1.779, 6.97, 2.117], [7.693, 10.633, 9.765], [12.187, 4.641, 13.762], [6.556, 7.429, 12.288], [4.332, 14.07, 5.916], [5.177, 7.419, 8.29], [0.146, 1.778, 13.343], [9.27, 6.456, 8.698], [10.861, 2.707, 8.788], [8.116, 3.045, 3.893], [13.136, 7.52, 10.684], [8.811, 14.538, 6.106], [6.708, 2.851, 8.204], [13.625, 11.573, 9.021], [8.288, 3.784, 12.202], [7.144, 13.627, 2.633], [3.685, 4.764, 10.941], [5.79, 5.738, 1.657], [9.346, 5.854, 0.887], [14.569, 9.791, 1.282], [0.009, 13.7, 0.921], [10.22, 10.278, 6.559], [2.779, 3.398, 14.866], [11.875, 1.688, 4.979], [6.98, 10.921, 14.143], [6.545, 14.557, 11.818], [3.183, 11.265, 8.876], [0.003, 13.824, 5.549], [0.625, 13.129, 12.169], [6.454, 2.128, 15.206], [0.524, 2.608, 4.02], [9.556, 10.311, 0.621], [4.198, 4.961, 5.497], [11.405, 10.904, 12.473]]}}, "run_times": ["melt and quench on a learned NEP in LAMMPS, and an anneal on PET-MAD-S 1.6, 6 runs (100 atoms): 1,393 to 1,902 s each on 4 vCPUs (AMD EPYC).", "r²SCAN+rVV10 relaxation in VASP, 5 runs (100 atoms): 757 to 2,739 s each on 16 vCPUs (AMD EPYC).", "r²SCAN response to a field in VASP, 2 runs (100 atoms): 3,946 to 4,266 s each on 16 vCPUs (AMD EPYC).", "r²SCAN+rVV10 force constants in VASP, 2 runs (100 atoms): 602 to 1,017 s each on 16 vCPUs (AMD EPYC).", "r²SCAN+rVV10 elastic constants in VASP, 5 runs (100 atoms): 838 to 1,742 s each on 16 vCPUs (AMD EPYC, Intel Xeon).", "HSE06 levels in VASP, 3 runs (100 atoms): 186 to 257 s each on 16 vCPUs (AMD EPYC).", "r²SCAN optical spectrum in VASP, 3 runs (100 atoms): 931 to 998 s each on 16 vCPUs (AMD EPYC).", "r²SCAN response to a field in VASP, with no result: 12,854 s on 16 vCPUs (AMD EPYC)."]}